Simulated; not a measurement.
{"title": "On amorphous AlOF, In(CH₃)₃ hands one CH₃ to one Al atom, and leaves with one of the surface's halogen atoms", "sort": "barrier of a ligand exchange", "process": "A model of a step in thermal atomic layer etching. Materials and reagents are varied systematically, so this pair needn't be a known or workable etch.", "equation": "F* + In(CH₃)₃ → CH₃* + InF(CH₃)₂", "notation": "A star marks what is bound to the surface. Each gas is the one written molecule, though some would condense or form dimers, as those of Al and Ga do strongly.", "surface": "amorphous AlOF. The reacting atom is one of the top Al atoms, chosen for its bonds to F. It starts with 4 F and 2 O as neighbours, of which 1 F is terminal. Only paths that hand the ligand to that atom were searched. A deeper search found a form 0.21 eV lower in r²SCAN+rVV10, from which no path was sought.", "series": [{"series": "On fluorides and fluorinated surfaces, In(CH₃)₃ hands one CH₃ to a metal atom, and leaves with one of the surface's halogen atoms", "what_changes": "the surface", "here": "amorphous AlOF"}, {"series": "On amorphous AlOF, a reagent hands one CH₃ to one Al atom, and leaves with one of the surface's halogen atoms", "what_changes": "the reagent", "here": "In(CH₃)₃"}, {"series": "On amorphous AlOF, M(CH₃)₃ hands one CH₃ to one Al atom, and leaves with one of the surface's halogen atoms", "what_changes": "the central atom M", "here": "In"}], "method": {"slab": "The slab is the lowest of 16 melts that were quenched within about 25 ps by the learned potential PET-MAD with D3(BJ). Both its sides were relaxed in r²SCAN+rVV10 before its lowest atoms were held. For this record DFT relaxed all but the 50 held atoms of the slab's 108 (Al₃₆O₃₆F₃₆), in a periodic cell of 11.80 by 11.80 Å at 90° (1.39 nm²) that is 27.5 Å high.", "dft": "Plane-wave PAW DFT, with a cutoff of 570 eV (around which the plane waves fade out), the Γ point alone, Gaussian smearing of 0.02 eV and a dipole correction. Each gas is one molecule in a box, at the same cutoff. Structures were converged on r²SCAN+rVV10's own forces, to 0.03 eV/Å unless a doubt says otherwise, by our optimiser, in which a learned potential only chooses the next point. Each energy is then a single point with a search for lower electronic states, magnetic ones included. The values in HSE06-D3(BJ), rev-vdW-DF2, RPBE and ωB97M-V are such single points on r²SCAN+rVV10's structures, and not those methods' own minima or saddles. RPBE has no dispersion term, so can put a state that dispersion binds, as it does a large adsorbed molecule, far too high.", "search": "Paths were searched with the potential PET-MAD (PET-MAD-S 1.6, learned from r²SCAN without spin), with D3(BJ) added. From 45 choices of reacting atoms it relaxed 200 poses with the bonds half made, tried to climb from 36 of them to saddles, and drove the bonds from 20 other starts, and found 27 paths, repeats included. The choices were of these sorts: In goes to a terminal F of the same Al atom; In goes to a bridging F of the same Al atom; In goes to a terminal F that isn't bonded to that Al atom; In goes to a bridging F that isn't bonded to that Al atom. 7 of the lowest paths were then tried in DFT. The record gives one that runs downhill from the gas if there is one, and otherwise the lowest, preferring those without side reactions. A lower path, or another reaction altogether, may exist. Any barrier between the gas and the path's start wasn't searched for in DFT. Where a path's products lie above its saddle, it was ranked mostly by their energy in the potential. The potential also searched for deeper bound states, from about 30 starts in which the ligand had already passed.", "warnings": "The optimiser's points go through the program's interface for dynamics, which can warn of a trajectory's energy whenever the search jumps to an unrelated structure. A real change of electronic state at a given structure shows against its single point, and is then listed as a doubt."}, "known_errors": ["This sort missed our check against the temperatures at which chlorosilanes begin to exchange Cl for F on fluoride powders, which tests only an order. Over 14 cases, the path's highest point over the free reagent in r²SCAN+rVV10 put 16 of 22 like pairs (73%) in the measured order, where the mark was 75% and chance gives 50%. No other reagent or sort of surface was tested. Si(CH₃)₄, which doesn't react, lay above SiCl₄ on 5 of the 5 fluorides that have both values, where the mark was 5 of 6. No single step's measured barrier was found.", "A search with twice the effort and another seed led DFT to a highest saddle or a product over 0.1 eV lower in 8 of 28 repeated cases (by up to 1.19 eV), and to another sort of outcome in 3. On bare oxides alone, it found a lower one in 4 of 7. A finer k-mesh changed 14 cases' energies by 0.003 eV on average (0.4% of their mean size), and by at most 0.01.", "Molecules and crystals passed our check of the changes between like cases, against measured or tabulated enthalpies, which include the vibrations that these energies lack. r²SCAN+rVV10's mean errors, with their shares of the enthalpies' mean size, were 0.17 eV (5%) for 19 sublimations of halides, 0.10 eV (9%) for 13 gaseous dimers and adducts, 0.31 eV (33%) for 9 gas reactions that each exchange two to four F for Cl (half of it from InF₃ alone) and 0.33 eV (35%) for 4 reactions that form gaseous acetylacetonates. In the first two groups its values mostly lie above the enthalpies. On r²SCAN+rVV10's structures the four shares were 4, 8, 50 and 52% in HSE06-D3(BJ); 11, 10, 39 and 46% in rev-vdW-DF2; 43, 42, 41 and 53% in RPBE; 4, 5, 35 and 24% in ωB97M-V.", "Energies are electronic ones, extrapolated to no smearing, with no zero-point, thermal or entropy terms and no spin–orbit coupling. They hold for this slab and coverage, and the slab's size wasn't varied for this case."], "doubts": ["An amorphous surface has many unlike sites, and this is one site of one small model.", "Some of these results are doubtful; see the notes after them."], "reacting_bonds": {"site_and_mechanism": "In goes to a terminal F that isn't bonded to that Al atom", "bonds_to_form": ["C110–Al1", "In109–F56"], "bonds_to_break": ["In109–C110"]}, "outcome": "No saddle was found on this path. The path rose to a shallow minimum 0.62 eV above its start. So as far as it was followed, this path needs only the rise to the products apart. The rest of the way to the gas wasn't calculated. Off this path, a larger rise is the leaving molecule's desorption (with any later settling of the surface), after the exchange, from the most strongly bound state that a separate search found.", "values": [{"quantity": "rise with no saddle", "definition": "The energy of the products apart less that of the adsorbed complex. r²SCAN+rVV10 found no saddle on the way. The other methods didn't test for one.", "eV": {"r²SCAN+rVV10": 2.54, "HSE06-D3(BJ)": 2.44, "rev-vdW-DF2": 2.27, "RPBE": 1.54, "ωB97M-V": 2.42}, "agreement": "The slab's 4 methods with dispersion span 0.27 eV, or 11% of r²SCAN+rVV10's value."}, {"quantity": "adsorption energy", "definition": "The energy of the adsorbed complex less that of the reactants apart. It's negative where the gas binds. That state is a chemically bound adduct, with In109–F71 formed. Only places near the reacting sites were searched.", "eV": {"r²SCAN+rVV10": -1.56, "HSE06-D3(BJ)": -1.53, "rev-vdW-DF2": -1.32, "RPBE": -0.36, "ωB97M-V": -1.42}, "agreement": "The slab's 4 methods with dispersion agree on the sign, and span 0.24 eV, or 15% of r²SCAN+rVV10's value. RPBE, without dispersion, has the same sign as r²SCAN+rVV10."}, {"quantity": "reaction energy", "definition": "The energy of the products apart less that of the reactants apart. It's negative where the step releases energy. The surface after was relaxed from this path's end, and may not be in its lowest form.", "eV": {"r²SCAN+rVV10": 0.97, "HSE06-D3(BJ)": 0.92, "rev-vdW-DF2": 0.95, "RPBE": 1.18, "ωB97M-V": 1.0}, "agreement": "The slab's 4 methods with dispersion agree on the sign, and span 0.08 eV, or 8% of r²SCAN+rVV10's value. RPBE, without dispersion, has the same sign as r²SCAN+rVV10."}, {"quantity": "reaction energy before anything leaves", "definition": "The energy of the path's end less that of the reactants apart.", "eV": {"r²SCAN+rVV10": -0.1, "HSE06-D3(BJ)": -0.06, "rev-vdW-DF2": 0.04, "RPBE": 1.0, "ωB97M-V": -0.05}, "agreement": "The slab's 4 methods with dispersion disagree on the sign, and span 0.14 eV. RPBE, without dispersion, has the opposite sign to r²SCAN+rVV10."}, {"quantity": "desorption energy of what leaves", "definition": "The energy of the products apart less that of the path's end. It includes the surface's relaxation afterwards, and no barrier to it was searched for.", "eV": {"r²SCAN+rVV10": 1.07, "HSE06-D3(BJ)": 0.97, "rev-vdW-DF2": 0.91, "RPBE": 0.18, "ωB97M-V": 1.05}, "agreement": "The slab's 4 methods with dispersion agree on the sign, and span 0.16 eV, or 15% of r²SCAN+rVV10's value. RPBE, without dispersion, has the same sign as r²SCAN+rVV10."}, {"quantity": "reaction energy once the surface has settled", "definition": "The same equation's energy, with the surface after in the lowest form that a separate search found for the ligand on that atom. It was relaxed by DFT, at a cutoff of 570 eV throughout, and no path to it was calculated. This record's doubts don't cover that form. It counts from the lower form of the starting surface, and not from the path's own. Any moves count from a rebuilt surface, 0.21 eV below the prepared one in r²SCAN+rVV10, in which the Al atom has 4 F and 2 O as neighbours. An O and an F have also traded sites about 5 Å from that atom, which gives 0.05 eV of that gain.", "eV": {"r²SCAN+rVV10": 0.76, "rev-vdW-DF2": 0.67, "RPBE": 0.81, "HSE06-D3(BJ)": 0.74, "ωB97M-V": 0.77}, "agreement": "The slab's 4 methods with dispersion agree on the sign, and span 0.10 eV, or 13% of r²SCAN+rVV10's value. RPBE, without dispersion, has the same sign as r²SCAN+rVV10."}, {"quantity": "energy of the deepest bound state that a separate search found", "definition": "From the reactants apart. The potential proposed it, and DFT relaxed it. The way into it wasn't calculated. In it the exchange is done, and the molecule that is to leave is still adsorbed. It has the bonds Al1–C110 1.92, Al3–F57 1.74, F56–In109 2.29, F57–In109 2.30, In109–C114 2.11 and In109–C118 2.12 Å.", "eV": {"r²SCAN+rVV10": -2.01, "HSE06-D3(BJ)": -2.01, "rev-vdW-DF2": -1.84, "RPBE": -1.01, "ωB97M-V": -1.96}, "agreement": "The slab's 4 methods with dispersion agree on the sign, and span 0.17 eV, or 8% of r²SCAN+rVV10's value. RPBE, without dispersion, has the same sign as r²SCAN+rVV10."}, {"quantity": "rise from that state", "definition": "The energy of the leaving gas and the surface after the step, less that state's. It is the leaving molecule's desorption (with any later settling of the surface), after the exchange, from the most strongly bound state that a separate search found. It matters only if the molecule reaches that state. The other values count from the path's own states.", "eV": {"r²SCAN+rVV10": 2.99, "HSE06-D3(BJ)": 2.92, "rev-vdW-DF2": 2.79, "RPBE": 2.18, "ωB97M-V": 2.96}, "agreement": "The slab's 4 methods with dispersion span 0.20 eV, or 7% of r²SCAN+rVV10's value."}], "notes": ["DFT also converged a saddle of a proposed path, at -0.42 eV from the reactants apart, which isn't on the path that is given."], "states": {"about": "All of these are r²SCAN+rVV10's, unless a key names another method. An atom's number is its place in the cell, and a bonded neighbour is any atom within about 1.3 times the sum of the covalent radii, which at a saddle can be a mere contact. Energies count from the surface before the step, with any arriving gas far away. Stiff vibrations are the harmonic ones above 1300 cm⁻¹, of the atoms around the reacting bonds alone. A slab's gap and edges are those of the whole thin slab at its k-points, surface states and underside included, so they aren't the material's own. Where a molecule has no bound empty level, its LUMO is a state of its box. The dipole is the whole cell's, and is positive where its positive end is on top.", "in_order": [{"state": "the surface before the step", "is": "a minimum", "bonded_neighbours_Å": {"Al1": "F51 1.69, F59 1.93, F38 1.98, F57 2.08, O92 1.82, O83 1.91", "F56": "Al30 1.64"}, "bader_charges_e": {"Al1": 2.63, "F56": -0.87}, "gap_eV": {"r²SCAN+rVV10": 4.65, "HSE06-D3(BJ)": 5.74}, "band_edges_from_the_vacuum_eV": {"r²SCAN+rVV10": {"highest_filled": -7.95, "lowest_empty": -3.31}, "HSE06-D3(BJ)": {"highest_filled": -8.81, "lowest_empty": -3.07}}, "dipole_e_Å": -0.02}, {"state": "the arriving gas", "is": "a molecule of InC₃H₉", "lengths_Å": {"In109–C110": 2.17}, "stiff_vibrations_per_cm": [1450, 1453, 3028, 3105, 3128], "bonded_neighbours_Å": {"In109": "C110 2.17, C114 2.17, C118 2.17", "C110": "H111 1.09, H112 1.09, H113 1.09, In109 2.17"}, "bader_charges_e": {"In109": 1.23, "C110": -0.38}, "homo_lumo_gap_eV": {"r²SCAN+rVV10": 4.75, "HSE06-D3(BJ)": 5.39}}, {"state": "the adsorbed complex", "is": "a minimum off the path, the lowest that was found with the gas whole, which may lie at another site", "energy_eV": -1.56, "lengths_Å": {"In109–C110": 2.12, "C114–Al17": 2.06, "In109–F71": 2.29}, "stiff_vibrations_per_cm": [1445, 1452, 3045, 3141, 3154], "bonded_neighbours_Å": {"Al17": "O104 1.84, O81 1.88, O86 1.91, O91 1.92, C114 2.06", "F71": "Al34 1.73, In109 2.29", "In109": "C110 2.12, C118 2.13, C114 2.58, F71 2.29", "C110": "H112 1.09, H111 1.09, H113 1.09, In109 2.12", "C114": "H116 1.09, H117 1.09, H115 1.10, Al17 2.06, In109 2.58"}, "bader_charges_e": {"Al17": 2.55, "F71": -0.87, "In109": 1.35, "C110": -0.37, "C114": -0.69, "sum over the atoms from the gas": 0.09}, "gap_eV": {"r²SCAN+rVV10": 4.62, "HSE06-D3(BJ)": 5.43}, "dipole_e_Å": 0.9, "other_bonds_since_the_reactants": "Al17–C114 and F71–In109 formed"}, {"state": "the path's start", "is": "a minimum", "energy_eV": -0.72, "lengths_Å": {"C110–Al1": 2.03, "In109–F56": 2.24, "In109–C110": 2.65}, "other_bonds_since_the_reactants": "Al30–F51 formed, and Al1–F57 parted"}, {"state": "the path's end", "is": "a minimum", "energy_eV": -0.1, "lengths_Å": {"C110–Al1": 1.99, "In109–F56": 2.16, "In109–C110": 4.82}, "stiff_vibrations_per_cm": [1449, 1457, 2997, 3063, 3077], "bonded_neighbours_Å": {"Al1": "O92 1.91, O83 1.91, F38 1.96, F51 1.97, F59 2.14, C110 1.99", "F56": "Al30 1.75, In109 2.16", "In109": "C118 2.11, C114 2.11, F56 2.16", "C110": "H111 1.09, H112 1.09, H113 1.10, Al1 1.99"}, "bader_charges_e": {"Al1": 2.56, "F56": -0.85, "In109": 1.36, "C110": -0.62}, "gap_eV": {"r²SCAN+rVV10": 3.37, "HSE06-D3(BJ)": 4.21}, "dipole_e_Å": 1.6, "other_bonds_since_the_reactants": "Al30–F51 formed, and Al1–F57 parted"}, {"state": "the surface after the step", "is": "a minimum", "lengths_Å": {"C110–Al1": 1.93}, "stiff_vibrations_per_cm": [1435, 1464, 3035, 3125, 3152], "bonded_neighbours_Å": {"Al1": "O92 1.81, O83 1.91, F59 1.85, F57 2.07, C110 1.93", "C110": "H113 1.09, H111 1.09, H112 1.09, Al1 1.93"}, "bader_charges_e": {"Al1": 2.53, "C110": -0.74}, "gap_eV": {"r²SCAN+rVV10": 4.74, "HSE06-D3(BJ)": 5.83}, "band_edges_from_the_vacuum_eV": {"r²SCAN+rVV10": {"highest_filled": -7.94, "lowest_empty": -3.2}, "HSE06-D3(BJ)": {"highest_filled": -8.79, "lowest_empty": -2.96}}, "dipole_e_Å": 0.01, "other_bonds_since_the_reactants": "Al30–F51 formed, and Al1–F38 and Al1–F51 parted"}, {"state": "the leaving gas", "is": "a molecule of InC₂H₆F", "lengths_Å": {"In109–F56": 1.99}, "bonded_neighbours_Å": {"F56": "In109 1.99", "In109": "F56 1.99, C118 2.13, C114 2.13"}, "bader_charges_e": {"F56": -0.77, "In109": 1.41}, "homo_lumo_gap_eV": {"r²SCAN+rVV10": 5.31, "HSE06-D3(BJ)": 6.0}}]}, "structures": {"about": "Positions in Å of the reacting groups and the atoms that hold them, with the vacuum along +z. The minima and saddles are r²SCAN+rVV10's. The slab is periodic in its plane, so two bonded atoms may be printed a cell apart.", "the path's start": "Al1 8.33 4.25 13.30; Al30 7.63 0.73 14.08; F38 10.26 4.49 13.15; F51 8.55 2.34 13.63; F56 7.72 1.17 15.75; F59 6.34 4.68 13.87; O83 7.48 3.70 11.72; O92 8.28 5.92 12.44; In109 9.04 2.43 17.05; C110 8.47 4.36 15.32; H111 8.19 5.26 15.87; H112 9.53 4.15 15.52; H113 7.76 3.56 15.59; C114 7.67 2.84 18.61; H115 7.84 2.18 19.47; H116 7.78 3.88 18.93; H117 6.66 2.68 18.23; C118 10.89 1.78 16.23; H119 11.74 2.19 16.79; H120 10.97 0.70 16.24; H121 10.95 2.15 15.21", "the path's end": "Al1 8.35 4.24 13.35; Al30 7.66 0.75 14.03; F38 10.27 4.48 13.13; F51 8.55 2.30 13.62; F56 7.84 1.08 15.74; F59 6.31 4.65 13.86; O83 7.49 3.70 11.73; O92 8.29 5.92 12.43; In109 8.74 0.13 17.45; C110 8.47 4.44 15.32; H111 8.12 5.39 15.74; H112 9.50 4.32 15.67; H113 7.85 3.66 15.78; C114 7.43 1.11 18.77; H115 7.58 0.82 19.81; H116 7.60 2.18 18.65; H117 6.41 0.88 18.46; C118 10.28 -1.11 16.70; H119 10.85 -1.53 17.53; H120 9.80 -1.91 16.14; H121 10.96 -0.53 16.07", "the deeper bound state": "Al1 8.12 4.29 13.22; Al3 8.14 7.35 13.63; Al35 6.27 9.07 14.65; F56 6.11 8.69 16.31; F57 8.57 6.47 15.07; F59 6.51 4.67 14.01; O83 7.38 3.66 11.71; O92 8.28 5.88 12.42; In109 7.57 7.08 17.05; C110 9.28 3.29 14.38; H111 9.71 3.99 15.10; H112 10.13 2.88 13.82; H113 8.80 2.50 14.95; C114 9.12 8.37 17.67; H115 10.08 7.95 17.37; H116 8.97 9.33 17.17; H117 9.12 8.52 18.75; C118 6.13 5.53 17.11; H119 5.84 5.32 18.14; H120 5.25 5.86 16.57; H121 6.53 4.62 16.66"}, "notes_on_the_results": {"doubts": ["Another proposed path, which might be lower, came to nothing in DFT. The path has a hump, at which no saddle was found.", "In the adsorbed complex, from which the rise with no saddle counts, the gas is bonded to Al17 and F71 and not to the reacting site. In r²SCAN+rVV10 0.84 eV of that value is its move from there to the path's start."]}, "run_times": ["search for a molecule's low forms with the learned potential OrbMol-v2, 2 runs (10 to 13 atoms): 16 to 18 s each on 8 vCPUs (AMD EPYC).", "search for the step's paths with the learned potential PET-MAD and D3(BJ) (121 atoms): 7,322 s on 16 vCPUs (Intel Xeon).", "r²SCAN+rVV10 relaxation, with the learned potential PET-MAD choosing the steps, 20 runs (108 to 121 atoms): 36 to 429 s each on 16 vCPUs (AMD EPYC, AMD EPYC 9755, Intel Xeon, Intel Xeon 6975P-C).", "r²SCAN+rVV10 single point, with a search for lower electronic states, 22 runs (108 to 121 atoms): 53 to 314 s each on 16 vCPUs (AMD EPYC, AMD EPYC 9755, Intel Xeon).", "r²SCAN+rVV10 relaxation of a molecule in the DFT code, with the learned potential PET-MAD choosing the steps, 3 runs (10 to 13 atoms): 26 to 37 s each on 8 vCPUs (AMD EPYC, Intel Xeon).", "r²SCAN+rVV10 single point of a molecule in the DFT code, with a search for lower electronic states, 5 runs (10 to 13 atoms): 39 to 58 s each on 8 vCPUs (AMD EPYC, AMD EPYC 9755, Intel Xeon).", "r²SCAN+rVV10 search for saddles and their ends in the DFT code, with the learned potential PET-MAD choosing the steps (121 atoms): 5,847 s on 16 vCPUs (Intel Xeon).", "rev-vdW-DF2 single point of a molecule in the DFT code, with a search for lower electronic states, 4 runs (10 to 13 atoms): 19 to 43 s each on 8 vCPUs (AMD EPYC).", "RPBE single point of a molecule in the DFT code, with a search for lower electronic states, 4 runs (10 to 13 atoms): 10 to 28 s each on 8 vCPUs (AMD EPYC).", "HSE06-D3(BJ) single point of a molecule in the DFT code, with a search for lower electronic states, 3 runs (10 to 13 atoms): 25 to 63 s each on 8 vCPUs (AMD EPYC).", "ωB97M-V single point of a molecule in the DFT code, with a search for lower electronic states, 2 runs (10 to 13 atoms): 60 to 87 s each on 8 vCPUs (AMD EPYC).", "rev-vdW-DF2 single point, with a search for lower electronic states, 4 runs (108 to 121 atoms): 51 to 76 s each on 16 vCPUs (AMD EPYC, AMD EPYC 9755, Intel Xeon).", "RPBE single point, with a search for lower electronic states, 4 runs (108 to 121 atoms): 22 to 68 s each on 16 vCPUs (AMD EPYC, AMD EPYC 9755, Intel Xeon).", "HSE06-D3(BJ) single point, with a search for lower electronic states (108 atoms): 13 s on one H200.", "ωB97M-V single point, with a search for lower electronic states (108 atoms): 27 s on one H200.", "rev-vdW-DF2 single points on 3 structures in the DFT code, with a search for lower electronic states (121 atoms): 970 s on 16 vCPUs (Intel Xeon).", "RPBE single points on 3 structures in the DFT code, with a search for lower electronic states (121 atoms): 158 s on 16 vCPUs (AMD EPYC).", "HSE06-D3(BJ) single points on 3 structures in the DFT code, with a search for lower electronic states (121 atoms): 57 s on one H100.", "ωB97M-V single points on 3 structures in the DFT code, with a search for lower electronic states (121 atoms): 97 s on one H100.", "r²SCAN+rVV10 force constants by finite differences in the DFT code, 4 runs (108 to 121 atoms): 1,039 to 1,456 s each on 16 vCPUs (AMD EPYC, AMD EPYC 9755, Intel Xeon).", "r²SCAN+rVV10 force constants by finite differences in the DFT code, 2 runs (10 to 13 atoms): 94 to 911 s each on 8 vCPUs (AMD EPYC, Intel Xeon).", "search for bound states with the learned potential PET-MAD and D3(BJ) (121 atoms): 520 s on 16 vCPUs (AMD EPYC).", "HSE06-D3(BJ) single point, with a search for lower electronic states, 3 runs (108 to 121 atoms): 13 to 17 s each on one H100.", "ωB97M-V single point, with a search for lower electronic states, 3 runs (108 to 121 atoms): 28 to 32 s each on one H100.", "search for low forms with the learned potential PET-MAD and D3(BJ), 5 runs (104 to 111 atoms): 877 to 4,035 s each on 16 vCPUs (AMD EPYC, Intel Xeon).", "search for low forms with the learned potential PET-MAD and D3(BJ) (108 atoms): 3,454 s on 32 vCPUs (AMD EPYC).", "r²SCAN+rVV10 relaxation of a molecule in the DFT code, with the learned potential OrbMol-v2 choosing the steps, 2 runs (10 to 13 atoms): 21 to 29 s each on 16 vCPUs (AMD EPYC).", "HSE06-D3(BJ) single point of a molecule in the DFT code, with a search for lower electronic states (13 atoms): 15 s on one H200.", "ωB97M-V single point of a molecule in the DFT code, with a search for lower electronic states, 2 runs (10 to 13 atoms): 16 to 29 s each on one H200.", "a run of the DFT code that needed more memory (10 atoms): 86 s on 8 vCPUs (AMD EPYC)."]}